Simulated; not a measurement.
{"series": "The resistance of the (111)[1-10] symmetric tilt boundary in C11b conductors", "what_changes": "the conductor, and with it any crystal structure and the boundary's lowest form, such as which element lies on its plane", "about": "These values are gathered from the members' own records, and the series may have further members that aren't given here. A pair of members is compared in the methods that have both. The methods disagree on it if two put it in opposite orders, each by more than any stated margin, and it's otherwise too close to tell if one is within that margin. Signs are counted likewise. A percentage is null where the mean size is within the margin. Agreement between methods doesn't show that they're right.", "quantities": [{"quantity": "the specific resistance at 300 K, in fΩ m²", "methods_and_checks": [{"for": ["MoSi2 (C11b)"], "about": "Landauer transmission from plane-wave DFT, in r²SCAN, PBEsol and LAK (the meta-GGA of Lebeda, Aschebrock and Kümmel), across one flat, ordered boundary that r²SCAN relaxed from potentials' proposals. The resistance leaves out the perfect crystals' ballistic one. We found no usable measurement of the resistance of a boundary or fault in such a compound. On elemental metals' clean boundaries this method missed its lab check, as in earlier studies, since real polycrystals resisted up to several times as much."}, {"for": ["WSi2 (C11b)"], "about": "Landauer transmission from plane-wave DFT, in r²SCAN, PBEsol, LAK (the meta-GGA of Lebeda, Aschebrock and Kümmel) and PBEsol+SOC (with spin–orbit coupling), across one flat, ordered boundary that r²SCAN relaxed from potentials' proposals. The resistance leaves out the perfect crystals' ballistic one. We found no usable measurement of the resistance of a boundary or fault in such a compound. On elemental metals' clean boundaries this method missed its lab check, as in earlier studies, since real polycrystals resisted up to several times as much."}], "members": [{"member": "MoSi2 (C11b)", "note": "In r²SCAN, PBEsol and LAK: a crystal has few channels. ", "r²SCAN": 14.0, "PBEsol": 13.7, "LAK": 14.9}, {"member": "WSi2 (C11b)", "note": "In r²SCAN, PBEsol, LAK and PBEsol+SOC: a crystal has few channels. In PBEsol+SOC: the program didn't reach its target for the k-points.", "r²SCAN": 8.49, "PBEsol": 8.92, "LAK": 8.01, "PBEsol+SOC": 8.55}], "agreement": {"margin": 0.02, "all methods": {"on_each_member's_sign": {"agree": 2, "disagree": 0}, "on_each_pair's_order": {"agree": 1, "disagree": 0}}, "PBEsol against r²SCAN": {"on_each_member's_sign": {"agree": 2, "disagree": 0}, "on_each_pair's_order": {"agree": 1, "disagree": 0}, "mean_difference": 0.065, "mean_absolute_difference_as_percent_of_the_mean_size": 3.2, "mean_absolute_difference_in_changes_between_members_as_percent_of_their_mean_size": 13.2}, "LAK against r²SCAN": {"on_each_member's_sign": {"agree": 2, "disagree": 0}, "on_each_pair's_order": {"agree": 1, "disagree": 0}, "mean_difference": 0.21, "mean_absolute_difference_as_percent_of_the_mean_size": 6.1, "mean_absolute_difference_in_changes_between_members_as_percent_of_their_mean_size": 25.0}}}]}